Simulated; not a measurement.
{"material": "Pm-3m HoRh(110) on P6₃/mmc Zr(10-11)", "family": "joints between two conductors", "design": {"substrate": "Zr", "film": "HoRh", "fit": 1}, "method": "One abrupt interface between two stoichiometric slabs in vacuum, at 0 K, with the film strained to the substrate. Indices are on the axes of each space group's standard setting. Each crystal was relaxed beforehand in r²SCAN+rVV10 in VASP. The learned potential PET-MAD ranked its faces and endings, and with D3 chose the arrangement, and but for magnetic metals and some other magnets set the film's thinning and inner displacements and each slab's far face, which DFT holds as they are. r²SCAN+rVV10 in our DFT code (PAW, 480 eV, dipole correction) relaxed up to 6 Å on each side of the interface, and the same atoms of each slab alone, for up to three pairs of endings. The values are those of the pair with the highest work of separation less the cost of its two cuts, which is the potential's less what the bare slabs gain in DFT.", "check_against_measurements": {"summary": "The works were compared with published values for 30 pairs. The 6 pairs of solid elements, whose values rest on estimated surface energies, were 0.27 J/m² off (root mean square), but the 24 of a metal on a carbide, nitride or boride, mostly measured as liquid drops and then raised by 28% (the median by which the solid metals' calculated surface energies exceed their liquids' measured surface tensions), were 1.3 J/m² too high on average, and their differences hardly beat predicting none (1.15 against 1.26 J/m²). The work functions of 41 faces, nearly all of elements, were 0.31 eV off, and 0.11 eV too low on average. Works between other compounds, and the distance, are unchecked. About a fifth of the library was added after this comparison: most of its magnets, ordered alloys and semimetals, every crystal of over 24 atoms, and those with Pr, Nd or a noble gas.", "properties": {"work of separation": {"bar": "missed, with an error in a change of 1.18 J/m², against a bar of 0.45 and 1.44 for predicting no change", "least_change_taken_as_resolved": "1.45 J/m²"}, "contact potential": {"bar": "missed, with an error in a change of 0.41 eV, against a bar of 0.30 and 0.82 for predicting no change", "least_change_taken_as_resolved": "0.45 eV"}}}, "known_limit": "Where our DFT code holds a lanthanide's 4f shell in the core, it uses pslibrary's PAW files with an added f projector. That projector was set by agreement with VASP, so a repeat in VASP isn't wholly independent.", "warnings": ["The 4f electrons of Ho are held in the core, as for a trivalent atom, by pslibrary's PAW files with an added f projector that was set by agreement with VASP.", "Nothing tests how far the two crystals would react in time, or whether this interface could be grown. Other faces, endings or oxygen contents can give very different values."], "caution": "Some of these results are doubtful; see the notes after them.", "substrate": {"formula": "Zr", "space_group": "P6_3/mmc", "lattice_lengths_A": [3.236, 3.236, 5.14], "face": "(10-11)", "cells_in_the_ending": 1, "outer_planes_before_relaxing": "Zr, Zr at 0.4 Å, Zr at 2.5 Å, Zr at 2.9 Å", "bare_work_function_eV": 3.85}, "film": {"formula": "HoRh", "space_group": "Pm-3m", "lattice_lengths_A": [3.374, 3.374, 3.374], "face": "(110)", "cells_in_the_ending": 1, "outer_planes_before_relaxing": "HoRh, HoRh at 2.4 Å", "on_the_relaxed_bare_face": "each element's outermost atom lies at a depth of 0.0 Å for Ho and 0.3 Å for Rh", "note": "The lattice lengths are the unstrained crystal's, and the bare levels the strained film's.", "bare_work_function_eV": 3.79}, "fit": "6 cells of HoRh(110) on 5 of Zr(10-11), with [001] along [4-51-3], in 94.7 Å² and 110 atoms; the film is strained by +0.2% and −2.1% in the plane and +1.2% along its normal", "values": {"work_of_separation_J_per_m2": 3.06, "shortest_distance_across_A": 2.55, "contact_potential_eV": -0.07}, "standard_errors": {}, "definitions": {"work_of_separation_J_per_m2": "The energy to part the interface into two relaxed slabs, with the film still strained.", "shortest_distance_across_A": "The shortest distance between an atom of the substrate and one of the film.", "contact_potential_eV": "The film's work function less the substrate's, on the bare faces that join."}, "search": ["the learned potential PET-MAD, with D3's dispersion, relaxed 32 placings, and has a work of separation of 3.17 J/m² for this one", "Zr ends, before relaxing and in one cell of its face, in Zr, Zr at 0.4 Å, Zr at 2.5 Å, Zr at 2.9 Å", "HoRh ends, before relaxing and in one cell of its face, in HoRh, HoRh at 2.4 Å", "the potential has no spin, and was given Y in place of Ho"], "other_endings": [], "bonding": "shortest distance across 2.55 Å (Rh–Zr, the film's atom first); contacts within 1.17 times their covalent radii and 0.7 Å of both atoms' shortest: Rh–Zr 14.8 per nm² at 2.55–3.17 Å, Ho–Zr 9.5 per nm² at 2.96–3.60 Å", "structure": {"cell_A": [[-8.091, -5.855, 0.0], [8.091, -5.855, 0.0], [0.0, 0.0, 35.84]], "symbols": "Zr Zr Zr Zr Zr Zr Zr Zr Zr Zr Zr Zr Zr Zr Zr Zr Zr Zr Zr Zr Zr Zr Zr Zr Zr Zr Zr Zr Zr Zr Zr Zr Zr Zr Zr Zr Zr Zr Zr Zr Zr Zr Zr Zr Zr Zr Zr Zr Zr Zr Ho Rh Ho Rh Ho Rh Ho Rh Ho Rh Ho Rh Ho Rh Ho Rh Ho Rh Ho Rh Ho Rh Ho Rh Ho Rh Ho Rh Ho Rh Ho Rh Ho Rh Ho Rh Ho Rh Ho Rh Ho Rh Ho Rh Ho Rh Ho Rh Ho Rh Ho Rh Ho Rh Ho Rh Ho Rh Ho Rh", "substrate_atoms": 50, "positions_from_the_learned_potential_A": [[-4.86, -4.57, 6.7], [3.23, -7.2, 7.09], [-3.23, -3.33, 8.97], [4.85, -6.02, 9.46], [3.24, -7.86, 11.49], [-3.24, -4.71, 11.9], [4.89, -6.52, 13.94], [3.24, -9.21, 14.33], [-3.26, -5.15, 16.36], [4.7, -7.85, 16.81], [-1.62, -4.57, 6.7], [-1.63, -1.34, 7.09], [0.01, -3.33, 8.97], [-0.0, -0.17, 9.46], [-1.62, -2.0, 11.49], [-0.0, -4.71, 11.9], [-0.06, -0.69, 13.92], [-1.61, -3.41, 14.38], [0.1, -5.11, 16.72], [-0.07, -2.16, 16.65], [1.61, -4.57, 6.7], [1.61, -1.34, 7.09], [3.24, -3.33, 8.97], [-4.86, -6.02, 9.46], [1.62, -2.0, 11.49], [3.24, -4.71, 11.9], [-4.81, -6.54, 13.96], [1.59, -3.36, 14.36], [3.27, -5.19, 16.16], [-4.85, -7.93, 16.95], [-0.01, -10.43, 6.7], [-0.01, -7.2, 7.09], [1.63, -9.19, 8.97], [1.62, -6.02, 9.46], [0.0, -7.86, 11.49], [-6.47, -4.71, 11.9], [1.55, -6.53, 14.01], [-0.02, -9.28, 14.38], [-6.52, -5.32, 16.25], [1.72, -7.97, 16.9], [4.85, -4.57, 6.7], [-3.25, -7.2, 7.09], [-1.61, -9.19, 8.97], [-1.62, -6.02, 9.46], [-3.24, -7.86, 11.49], [6.47, -4.71, 11.9], [-1.59, -6.51, 13.88], [-3.18, -9.22, 14.38], [6.45, -5.25, 16.58], [-1.48, -7.8, 16.63], [0.35, -7.04, 29.14], [0.36, -4.11, 28.87], [-0.99, -5.08, 26.62], [1.7, -6.06, 26.71], [0.35, -7.04, 24.18], [0.35, -4.11, 24.18], [-0.97, -5.06, 21.85], [1.71, -6.08, 21.74], [0.07, -6.98, 19.44], [0.53, -3.94, 19.2], [-2.34, -3.13, 29.14], [5.75, -6.06, 28.87], [4.4, -7.04, 26.62], [-1.0, -2.16, 26.71], [-2.35, -3.13, 24.18], [5.75, -6.06, 24.18], [4.44, -7.08, 21.65], [-0.98, -2.15, 21.73], [-2.1, -3.47, 19.26], [5.65, -6.33, 18.93], [3.05, -5.08, 29.14], [-5.04, -8.01, 28.87], [1.7, -3.13, 26.62], [4.4, -4.11, 26.71], [3.05, -5.08, 24.18], [-5.04, -8.01, 24.18], [1.7, -3.13, 21.77], [4.38, -4.13, 21.78], [2.95, -5.21, 19.26], [-5.08, -8.03, 19.49], [0.35, -1.18, 29.14], [0.36, -9.96, 28.87], [-0.99, -10.94, 26.62], [-6.39, -6.06, 26.71], [0.35, -1.18, 24.18], [0.35, -9.96, 24.18], [-1.01, -10.95, 21.81], [-6.37, -6.06, 21.79], [0.33, -0.94, 19.36], [0.13, -9.77, 18.02], [-2.34, -8.99, 29.14], [-2.34, -6.06, 28.87], [-3.69, -7.04, 26.62], [-1.0, -8.01, 26.71], [-2.35, -8.99, 24.18], [-2.35, -6.06, 24.18], [-3.65, -6.99, 21.67], [-1.02, -8.04, 21.83], [-2.44, -9.26, 19.34], [-2.71, -6.49, 18.54], [-5.04, -5.08, 29.14], [3.05, -8.01, 28.87], [1.7, -8.99, 26.62], [-3.69, -4.11, 26.71], [-5.04, -5.08, 24.18], [3.05, -8.01, 24.18], [1.67, -8.99, 21.69], [-3.7, -4.1, 21.73], [-5.09, -4.97, 19.21], [3.11, -8.02, 19.22]], "relaxed_positions_A": [[-4.86, -4.57, 6.7], [3.23, -7.2, 7.09], [-3.23, -3.33, 8.97], [4.85, -6.02, 9.46], [3.24, -7.86, 11.49], [-3.24, -4.71, 11.9], [4.89, -6.47, 13.95], [3.26, -9.18, 14.31], [-3.26, -5.1, 16.35], [4.77, -7.82, 16.79], [-1.62, -4.57, 6.7], [-1.63, -1.34, 7.09], [0.01, -3.33, 8.97], [-0.0, -0.17, 9.46], [-1.62, -2.0, 11.49], [0.0, -4.71, 11.9], [-0.04, -0.67, 13.95], [-1.59, -3.35, 14.38], [0.09, -5.13, 16.74], [0.05, -2.19, 16.7], [1.61, -4.57, 6.7], [1.61, -1.34, 7.09], [3.24, -3.33, 8.97], [-4.86, -6.02, 9.46], [1.62, -2.0, 11.49], [3.24, -4.71, 11.9], [-4.81, -6.51, 13.95], [1.61, -3.35, 14.36], [3.31, -5.1, 16.26], [-4.76, -7.84, 16.91], [-0.01, -10.43, 6.7], [-0.01, -7.2, 7.09], [1.63, -9.19, 8.97], [1.62, -6.02, 9.46], [0.0, -7.86, 11.49], [-6.47, -4.71, 11.9], [1.57, -6.49, 14.03], [-0.0, -9.26, 14.37], [-6.47, -5.27, 16.24], [1.74, -7.97, 16.88], [4.85, -4.57, 6.7], [-3.25, -7.2, 7.09], [-1.61, -9.19, 8.97], [-1.62, -6.02, 9.46], [-3.24, -7.86, 11.49], [6.47, -4.71, 11.9], [-1.59, -6.49, 13.92], [-3.15, -9.21, 14.38], [6.52, -5.26, 16.63], [-1.46, -7.79, 16.64], [0.31, -7.08, 29.05], [0.31, -4.15, 28.77], [-1.04, -5.12, 26.53], [1.66, -6.1, 26.61], [0.31, -7.07, 24.09], [0.31, -4.15, 24.09], [-1.02, -5.11, 21.77], [1.66, -6.12, 21.71], [0.03, -7.05, 19.42], [0.45, -4.03, 19.25], [-2.39, -3.17, 29.05], [5.7, -6.1, 28.77], [4.35, -7.08, 26.53], [-1.04, -2.2, 26.61], [-2.39, -3.17, 24.09], [5.7, -6.1, 24.09], [4.39, -7.13, 21.62], [-1.03, -2.19, 21.69], [-2.14, -3.45, 19.26], [5.62, -6.32, 18.99], [3.01, -5.12, 29.05], [-5.08, -8.05, 28.77], [1.66, -3.17, 26.53], [4.35, -4.15, 26.61], [3.0, -5.12, 24.09], [-5.09, -8.05, 24.09], [1.66, -3.15, 21.72], [4.33, -4.19, 21.72], [2.87, -5.28, 19.31], [-5.19, -8.1, 19.41], [0.31, -1.22, 29.05], [0.31, -10.0, 28.77], [-1.04, -10.98, 26.53], [-6.44, -6.1, 26.61], [0.31, -1.22, 24.09], [0.31, -10.0, 24.09], [-1.06, -10.97, 21.74], [-6.42, -6.09, 21.71], [0.29, -0.98, 19.39], [0.17, -9.72, 18.04], [-2.39, -9.03, 29.05], [-2.39, -6.1, 28.77], [-3.74, -7.08, 26.53], [-1.04, -8.05, 26.61], [-2.39, -9.03, 24.09], [-2.39, -6.1, 24.09], [-3.71, -7.04, 21.62], [-1.08, -8.08, 21.76], [-2.54, -9.26, 19.32], [-2.73, -6.5, 18.58], [-5.09, -5.12, 29.05], [3.01, -8.05, 28.77], [1.66, -9.03, 26.53], [-3.74, -4.15, 26.61], [-5.09, -5.12, 24.09], [3.0, -8.05, 24.09], [1.63, -9.04, 21.64], [-3.74, -4.15, 21.68], [-5.12, -5.01, 19.22], [3.11, -8.06, 19.19]], "largest_force_eV_per_A": 0.033}, "notes_on_the_results": {"warnings": ["The joined cell has rearranged, moving an atom of Rh in HoRh by 1.3 Å, and another search could end elsewhere."]}, "run_times": ["structure search with the learned potential PET-MAD and D3 (110 atoms): 184 s on 16 vCPUs (AMD EPYC).", "r²SCAN+rVV10 relaxation of a slab in our DFT code, 3 runs (50 to 110 atoms): 88 to 324 s each on 16 vCPUs (Intel Xeon).", "r²SCAN+rVV10 single point of a slab in our DFT code, 3 runs (50 to 110 atoms): 67 to 718 s each on 16 vCPUs (Intel Xeon)."]}